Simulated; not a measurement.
{"formula": "Ca10Bi4O3", "space_group": "I4/mmm", "property": "surface energy and work function", "of": {"face": "(1 0 1)", "terminations": ["CaO, with Ca at 0.31 Å, CaO at 0.63 Å and Ca at 0.95 Å beneath it as cut", "Ca, with Bi at 0.42 Å beneath it as cut"]}, "method": {"name": "r²SCAN+rVV10 on a slab", "program": "dft", "known_error": "In our r²SCAN tests, work functions were 0.2 eV too low on average and up to 0.7 (37 faces of 16 crystals), and five elements' mean surface energies within 21% of measurement; compounds' are untested."}, "notes": ["The surface stress is rough: in our test on one face of a metal, it went from 0.8 to 1.9 N/m with the mesh and the thickness.", "The cut breaks 16.1 Ca–Bi (3.30 to 3.44 Å) and 4.6 Ca–O (2.38 to 2.93 Å) bonds per nm², for the two new faces together.", "The slab's two sides differ, so its energy and stress are their means, and any pair of numbers is in the order of the terminations.", "The slab is bare and stoichiometric. A learned potential (PET-OMat) chose its cut and starting positions, from which r²SCAN+rVV10 relaxed it, with its middle held. A reconstruction may have been missed, and no other thickness was tried.", "The values leave out spin–orbit coupling."], "structure": {"cell": {"a": 4.752, "c": 36.283}, "sites": [["Ca", "4c", 0, 0.5, 0], ["Ca", "4e", 0, 0, 0.0677], ["Ca", "4e", 0, 0, 0.2126], ["Ca", "8g", 0, 0.5, 0.1358], ["Bi", "4e", 0, 0, 0.3012], ["Bi", "4e", 0, 0, 0.4329], ["O", "2a", 0, 0, 0], ["O", "4e", 0, 0, 0.1318]], "relaxed_in": "r²SCAN+rVV10", "starting_structure": "a calculated one from the Alexandria database", "slab": {"atoms": 51, "thickness_A": 14.1, "surface_cell": {"a": 4.75, "b": 18.45, "gamma": 97.4}}}, "values": {"mean_surface_energy_J_per_m2": 0.56, "work_function_eV": [2.97, 2.64], "mean_tensile_surface_stress_averaged_over_directions_N_per_m": 1.3, "outer_atoms_move_out_from_slab_middle_A": [{"Ca": 0.13, "O": -0.15}, {"Ca": -0.43}]}, "ground_state": {"method": "r²SCAN+rVV10", "program": "dft", "energy_above_hull_meV_per_atom": 82, "magnetic_order": "none"}, "notes_on_the_results": {"notes": ["Another cut of this face gives 0.59 J/m², as the mean of its two sides.", "Another cut of this face gives 0.61 J/m²."]}, "run_times": {"this_property": ["The learned potential PET-OMat, first guess at the structure, which DFT may not use (17 atoms): 8 s on 4 vCPUs (Intel Xeon).", "The learned potential PET-OMat, screening and relaxations of candidate slabs, 4 runs: from 2.1 min (at most 112 atoms, 1 face) to 3.9 min (at most 112 atoms, 12 faces) on 16 vCPUs, summing to 12 min.", "r²SCAN+rVV10 relaxation in a fixed cell, 7 runs (cell with vacuum): from 18 s (17 atoms, 64 k-points, 5 steps) to 9.2 min (102 atoms, 8 k-points, 7 steps) on 16 vCPUs, summing to 28 min.", "r²SCAN+rVV10 single point, 12 runs: from 11 s (17 atoms, 144 k-points, cell with vacuum) to 8.2 min (102 atoms, 24 k-points, cell with vacuum) on 16 vCPUs, summing to 28 min.", "Together these used 18 vCPU-hours.", "These runs were for 7 cuts of its faces together."]}}